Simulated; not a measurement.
{"formula": "Mn2O(PO4)", "space_group": "P-1", "property": "altermagnetism and spin splitting", "method": {"name": "r²SCAN+U (U = 1.7 eV on Mn)", "program": "dft", "known_error": "Its classing of a given order agreed with a second analysis for all 137 antiferromagnets in our tests, so it is as sure as the calculated order and structure."}, "notes": ["The remaining notes are on the crystal's structure and ground state.", "In our tests on oxides, the gap in r²SCAN with a U missed measured ones by 0.5 eV on average, and was about as often too wide as too narrow.", "r²SCAN+U can choose the wrong magnetic order, or give one to a crystal that really has none."], "values": {"is_altermagnet": false, "largest_spin_moment_within_a_sphere_μB": 4.09}, "structure": {"cell": {"a": 5.008, "b": 6.431, "c": 6.83, "alpha": 110.97, "beta": 100.85, "gamma": 104.27}, "sites": [["Mn", "2i", 0.1342, 0.0493, 0.2469], ["Mn", "2i", 0.3383, 0.7409, 0.8775], ["P", "2i", 0.3259, 0.6134, 0.3138], ["O", "2i", 0.0819, 0.3873, 0.2804], ["O", "2i", 0.2012, 0.729, 0.1748], ["O", "2i", 0.2734, 0.0434, 0.9636], ["O", "2i", 0.4237, 0.4529, 0.7607], ["O", "2i", 0.4366, 0.7825, 0.5595]], "relaxed_in": "r²SCAN+U (U = 1.7 eV on Mn)", "starting_structure": "a calculated one from the Materials Project"}, "ground_state": {"method": "r²SCAN+U", "program": "dft", "energy_above_hull_meV_per_atom": 33, "magnetic_order": "antiferromagnetic"}, "notes_on_the_results": {"notes": ["In the calculated order, spins are parallel out to 2.98 Å, and opposed in all of the Mn1–Mn2 pairs at 3.07 Å and in half at 3.12 Å. An element's sites are numbered as they come in the structure. The real crystal's pattern can be another.", "It isn't an altermagnet, since a translation takes one spin's atoms to the other's, which makes the two spins' bands the same at every k-point. None of the orders that were searched is one.", "The remaining notes are on the crystal's structure and ground state.", "Another structure of this formula, one from the Materials Project in space group P-1 too but with its atoms arranged differently, lies 32 meV per atom below the crystal."]}}